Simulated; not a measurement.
{"formula": "Cd3GeBr8", "space_group": "R-3m", "property": "relaxed structure and formation energy", "method": {"name": "r²SCAN+rVV10", "program": "dft", "known_error": "On layered crystals in our tests, it missed measured formation enthalpies by 0.08 eV per atom and volumes by 1.9% on average. Its competing phases and elements may have used any of our builds. Put on one zero, their energies agreed within 0.13 meV per atom in nine of ten, but about one magnetic run in fifty ended in another state."}, "notes": ["A learned potential took the relaxation's first steps, and DFT finished it. No distortion of lower symmetry was looked for, except any that an order of spins or orbitals brings, so the crystal may be unstable against one.", "The hull is built from a list of measured and predicted phases of these elements, in the same method. Most of those were relaxed by a learned potential and then loosely by DFT, which in a few left the potential's cell as it was.", "A label such as Br1 counts that element's sites, in the structure's order.", "The formation energy is relative to hcp Cd, diamond Ge and solid Br₂.", "Our list of phases has no other structure of this formula, so none was compared.", "The gap of a halide in r²SCAN+rVV10 is typically 25 to 35% too narrow, by our tests."], "values": {"formation_energy_eV_per_atom": -0.919, "energy_above_hull_meV_per_atom": 8, "cohesive_energy_eV_per_atom": 2.58, "band_gap_eV": 2.61, "gap_is_direct": false, "least_direct_gap_eV": 3.53, "density_g_per_cm3": 5.01, "volume_Å3_per_atom": 28.95, "magnetic_order": "none", "dimensions_of_bonding": 2, "is_polar": false, "nearest_neighbours_Å": {"Cd–Br": 2.78, "Ge–Br": 2.81}, "neighbours": {"Cd": "6 Br at 2.78 Å [CdBr₆ octahedron]", "Ge": "6 Br at 2.81 Å [GeBr₆ octahedron]", "Br1": "3 Cd at 2.78 Å", "Br2": "2 Cd at 2.78 Å and 1 Ge at 2.81 Å"}, "shortest_distances_of_other_pairs_Å": {"Cd–Cd": 3.99, "Cd–Ge": 3.99}, "lowest_mixture_of_other_formulas": [{"formula": "CdBr2", "space_group": "P6_3mc", "share_of_atoms": 0.75, "formation_energy_eV_per_atom": -1.048, "structure_is_from": "the Materials Project"}, {"formula": "GeBr2", "space_group": "P2_1/c", "share_of_atoms": 0.25, "formation_energy_eV_per_atom": -0.563, "structure_is_from": "the Materials Project"}], "energy_above_that_mixture_meV_per_atom": 8}, "structure": {"cell": {"a": 7.976, "c": 18.921}, "sites": [["Cd", "9d", 0.5, 0, 0.5], ["Ge", "3b", 0, 0, 0.5], ["Br", "6c", 0, 0, 0.2492], ["Br", "18h", 0.1651, 0.8349, 0.0831]], "relaxed_in": "r²SCAN+rVV10", "before_relaxation": {"source": "a calculated one from the Alexandria database", "space_group": "C2/m", "cell": {"a": 14.087, "b": 8.136, "c": 8.317, "beta": 124.98}, "sites": [["Cd", "2a", 0, 0, 0], ["Cd", "4e", 0.25, 0.25, 0], ["Ge", "2b", 0, 0.5, 0], ["Br", "4i", 0.2445, 0, 0.2297], ["Br", "4i", 0.2534, 0, 0.7676], ["Br", "8j", 0.0053, 0.2481, 0.7677]]}}, "notes_on_the_results": {"notes": ["The crystal's relaxation began in space group C2/m with 12 atoms in the primitive cell, and ended within 0.03 Å of the higher symmetry of space group R-3m.", "Through its 6 Br, Cd shares edges with 4 Cd and 2 Ge. Through its 6 Br, Ge shares edges with 6 Cd.", "The strongest bonds, judged by their lengths, form layers, and the shortest contact between those is Br–Br at 3.88 Å.", "No moments survive from a start with parallel spins.", "The band gap is indirect, from a point near k = (0.24, 0.49, 0.52) to Γ. The least direct gap lies at Γ. Here k is in the reciprocal axes of the conventional cell."]}, "run_times": {"relaxation_and_ground_state": ["The learned potential PET-MAD, first guess at the structure, which DFT may not use (12 atoms): 10 s on 4 vCPUs (AMD EPYC).", "r²SCAN+rVV10 single point (12 atoms, 3×3×3 k-mesh, spin-polarised): 14 s on 4 vCPUs (Intel Xeon).", "r²SCAN+rVV10 relaxation, 2 runs (12 atoms): 7 s (5×5×5 k-mesh, 2 steps) and 12 s (3×3×3 k-mesh, 7 steps) on 16 vCPUs (Intel Xeon).", "r²SCAN+rVV10 single point with band energies, 2 runs (12 atoms, 3×3×3 k-mesh): 9 s (bands at 62 k-points) and 12 s (bands at 81 k-points) on 16 vCPUs (Intel Xeon).", "r²SCAN+rVV10 single point with band energies (12 atoms, 3×3×3 k-mesh, bands at 17 k-points): 9 s on 4 vCPUs (Intel Xeon).", "Together these used 13 vCPU-minutes."]}}